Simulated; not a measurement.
{"title": "H(g) + H* → H₂(g), at a surface Si atom at a step's edge on H-covered Si(001)-2×1 with unrebonded SB steps", "sort": "abstraction by a radical", "process": "epitaxy on Si from the vapour, or its doping, pretreatment or contamination", "equation": "H(g) + H* → H₂(g)", "surface": "H-covered Si(001)-2×1 with unrebonded SB steps: a strip of the top layer, three dimers long, that repeats every eight surface spacings. The steps cross its dimer rows, and each atom of their edges keeps a dangling bond. Each dangling bond bears H. The site is a surface Si atom at a step's edge. In the equation, * marks a group on the surface.", "molecules": ["atomic hydrogen"], "series": [{"series": "abstraction by a radical, as the face changes (reaction: H(g) + H* → H₂(g); crystal: Si; cover of the other sites: H)", "what_changes": "the face", "here": "(001)-2×1 with unrebonded SB steps, at a surface Si atom at a step's edge"}, {"series": "abstraction by a radical, as the reaction changes (crystal: Si; face: (001)-2×1 with unrebonded SB steps; cover of the other sites: H; at a surface Si atom at a step's edge)", "what_changes": "the reaction", "here": "H(g) + H* → H₂(g)"}], "method": {"slab": "The slab has 7 atomic layers, and was built at the bulk's r²SCAN+rVV10 lattice constants. Its lowest two layers are held, as is the underside's ending of H. The top's reconstruction and cover were chosen, and weren't tested against others. For this record DFT relaxed all but the 128 held atoms of the slab's 304 (Si₂₀₄H₁₀₀), in a periodic cell of 15.37 by 30.75 Å at 90° (4.73 nm²) that is 25 Å high.", "dft": "Plane-wave PAW DFT in our DFT code, with a cutoff of 510 eV (around which the plane waves fade out), the single k-point (0.25, 0.25), Gaussian smearing of 0.02 eV and a dipole correction. Each gas is one molecule in a box, at the same cutoff. Structures were converged on r²SCAN+rVV10's own forces, to 0.03 eV/Å unless a doubt says otherwise, by our optimiser, in which a learned potential only chooses the next point. Each energy is then a single point with a search for lower electronic states, magnetic ones included. The values in HSE06-D3(BJ), rev-vdW-DF2 and RPBE are such single points on r²SCAN+rVV10's structures, and not those methods' own minima or saddles. RPBE has no dispersion term, so can put a state that dispersion binds, as it does a large adsorbed molecule, far too high.", "search": "Paths were searched with the potential PET-MAD (PET-MAD-S 1.6, learned from r²SCAN without spin), with D3(BJ) added. From 1 choice of reacting atoms it relaxed 240 poses with the bonds half made, tried to climb from 3 of them to saddles, and drove the bonds from 30 other starts, and found 19 paths, repeats included. One of the lowest paths was then tried in DFT. A path, or another reaction altogether, may exist.", "zero_point_terms": "They are harmonic, from the vibrations of 7 atoms at and around the reacting bonds, with all the others held. Each is for r²SCAN+rVV10's own states, and needn't suit a method whose value is between others.", "warnings": "The optimiser's points go through the program's interface for dynamics, which can warn of a trajectory's energy whenever the search jumps to an unrelated structure. A real change of electronic state at a given structure shows against its single point, and is then listed as a doubt."}, "known_errors": ["This sort of step missed our check against measurements. Against 3 measured activation energies for an H atom to take hydrogen from silicon or diamond, with zero-point terms added and the lowest of our mechanisms for each, r²SCAN+rVV10 was off by 0.15 eV on average (131% of their mean size), and too low in each. Most of that error is diamond's, as silicon has almost no barrier.", "In 94 random steps of this kind, a second search with two to four times the tries found a path more than 0.1 eV lower, or one with no barrier, in 6, where barriers averaged 1.0 eV. Six slower ones hadn't ended, and neither search can find a mechanism that wasn't among its routes.", "On our structures, mostly of non-metals, VASP's single points repeated 133 of r²SCAN+rVV10's barriers to 0.008 eV on average (1% of their mean size), and 159 reaction energies to 0.012 eV (1%). A finer k-mesh moved such values by under 0.01 eV on average (under 1%), and by 0.17 eV at most.", "Energies are electronic ones, extrapolated to no smearing, with no zero-point, thermal or entropy terms and no spin–orbit coupling. They hold for this slab and coverage, and the slab's size wasn't varied for this case."], "reacting_bonds": {"where_the_product's_search_began": "the radical bonds to the H atom", "bonds_to_form": ["H305–H303"], "bonds_to_break": ["Si27–H303"]}, "outcome": "No path for this step was found, so the barrier is unknown. One search ended thus: “The path has a hump, at which no saddle was found.” The product is the lowest that a separate search with the potential found, relaxed by DFT.", "values": [{"quantity": "barrier", "definition": "No path was found.", "eV": null}, {"quantity": "reaction energy", "definition": "The energy of the products apart less that of the reactants apart. It's negative where the step releases energy.", "eV": {"r²SCAN+rVV10": -1.19, "HSE06-D3(BJ)": -1.11, "rev-vdW-DF2": -1.3, "RPBE": -1.26}, "agreement": "The slab's 3 methods with dispersion agree on the sign, and span 0.19 eV, or 16% of r²SCAN+rVV10's value. RPBE, without dispersion, has the same sign as r²SCAN+rVV10.", "zero_point_term_to_add_eV": {"r²SCAN+rVV10": 0.06}}], "states": {"about": "All of these are r²SCAN+rVV10's, unless a key names another method. An atom's number is its place in the cell, and a bonded neighbour is any atom within about 1.3 times the sum of the covalent radii, which at a saddle can be a mere contact. Stiff vibrations are the harmonic ones above 1300 cm⁻¹, of the atoms around the reacting bonds alone. Bader's charges are left out where their basins were doubtful, and on a slab with covalent bonds between like atoms, where their signs can mislead. Löwdin's are on another scale, and are too positive by the electrons that their orbitals miss, as their mean shows. Atoms' moments are Hirshfeld's. A slab's gap and edges are those of the whole thin slab at its k-points, surface states and underside included, so they aren't the material's own. Those points omit Γ, so they can overstate even the slab's gap, and serve only to compare states. Where a molecule has no bound empty level, its LUMO is a state of its box. The dipole is the whole cell's, and is positive where its positive end is on top.", "in_order": [{"state": "the surface before the step", "is": "a minimum", "lengths_Å": {"Si27–H303": 1.5}, "stiff_vibrations_per_cm": [2137, 2161], "bonded_neighbours_Å": {"Si27": "H303 1.50, Si59 2.34, Si3 2.36, Si58 2.36", "H303": "Si27 1.50"}, "loewdin_charges_e": {"Si27": 0.14, "H303": -0.05, "mean of all atoms": 0.04}, "gap_eV": {"r²SCAN+rVV10": 1.98, "HSE06-D3(BJ)": 2.43}, "band_edges_from_the_vacuum_eV": {"r²SCAN+rVV10": {"highest_filled": -5.4, "lowest_empty": -3.42}, "HSE06-D3(BJ)": {"highest_filled": -5.65, "lowest_empty": -3.22}}, "dipole_e_Å": 0.44}, {"state": "the arriving gas", "is": "an atom of H", "bonded_neighbours_Å": {"H305": "none"}, "loewdin_charges_e": {"H305": 0.0, "mean of all atoms": 0.0}, "moments_muB": {"molecule": 1.0, "H305": 1.0}}, {"state": "the surface after the step", "is": "a minimum", "stiff_vibrations_per_cm": [2161], "bonded_neighbours_Å": {"Si27": "Si59 2.32, Si3 2.34, Si58 2.35"}, "loewdin_charges_e": {"Si27": 0.01, "mean of all atoms": 0.04}, "moments_muB": {"cell": 1.0, "Si27": 0.58}, "gap_eV": {"r²SCAN+rVV10": 1.18, "HSE06-D3(BJ)": 1.52}, "band_edges_from_the_vacuum_eV": {"r²SCAN+rVV10": {"highest_filled": -5.09, "lowest_empty": -3.91}, "HSE06-D3(BJ)": {"highest_filled": -5.28, "lowest_empty": -3.76}}, "dipole_e_Å": 0.44}, {"state": "the leaving gas", "is": "a molecule of H₂", "lengths_Å": {"H305–H303": 0.74}, "stiff_vibrations_per_cm": [4432], "bonded_neighbours_Å": {"H303": "H305 0.74", "H305": "H303 0.74"}, "loewdin_charges_e": {"H303": 0.04, "H305": 0.04, "mean of all atoms": 0.04}, "homo_lumo_gap_eV": {"r²SCAN+rVV10": 10.91, "HSE06-D3(BJ)": 11.49}}]}, "structures": {"about": "Positions in Å of the reacting groups and the atoms that hold them, with the vacuum along +z. The slab is periodic in its plane, so two bonded atoms may be printed a cell apart. The minima and saddles are r²SCAN+rVV10's.", "the surface before the step": "Si3 8.40 15.39 15.00; Si27 7.76 13.48 13.77; Si58 5.77 13.48 12.50; Si59 9.61 13.38 12.33; H303 7.78 12.26 14.64", "the surface after the step": "Si3 8.41 15.39 15.01; Si27 7.76 13.54 13.73; Si58 5.76 13.47 12.50; Si59 9.61 13.38 12.34"}, "run_times": ["relaxations with the learned potential PET-MAD and D3(BJ) (304 atoms): 45 s on 8 vCPUs (AMD EPYC).", "search for the step's paths with the learned potential PET-MAD and D3(BJ), 2 runs (305 atoms): 1,596 to 5,919 s each on 16 vCPUs (AMD EPYC).", "r²SCAN+rVV10 relaxation in our DFT code, with the learned potential PET-MAD choosing the steps, 2 runs (304 atoms): 93 to 125 s each on 16 vCPUs (AMD EPYC).", "a run of our DFT code that needed more memory, 11 runs (303 to 305 atoms): 136 to 1,817 s each on 16 vCPUs (AMD EPYC, Intel Xeon, Intel Xeon Platinum 8488C).", "r²SCAN+rVV10 single point in our DFT code, with a search for lower electronic states, 2 runs (304 atoms): 135 to 234 s each on 32 vCPUs (AMD EPYC, Intel Xeon).", "r²SCAN+rVV10 relaxation of a molecule in our DFT code, with the learned potential PET-MAD choosing the steps, 3 runs (1 to 2 atoms): 16 to 35 s each on 8 vCPUs (AMD EPYC, Intel Xeon).", "r²SCAN+rVV10 single point of a molecule in our DFT code, with a search for lower electronic states, 3 runs (1 to 2 atoms): 20 to 34 s each on 8 vCPUs (AMD EPYC, Intel Xeon).", "r²SCAN+rVV10 search for saddles and their ends in our DFT code, with the learned potential PET-MAD choosing the steps, 3 runs (305 atoms): 6,860 to 37,975 s each on 32 vCPUs (AMD EPYC).", "search for the lowest product with the learned potential PET-MAD and D3(BJ), 2 runs (305 atoms): 172 to 421 s each on 16 vCPUs (AMD EPYC).", "r²SCAN+rVV10 relaxation in our DFT code, with the learned potential PET-MAD choosing the steps, 2 runs (303 atoms): 574 to 617 s each on 32 vCPUs (Intel Xeon).", "r²SCAN+rVV10 single point in our DFT code, with a search for lower electronic states, 2 runs (303 atoms): 741 to 1,050 s each on 16 vCPUs (AMD EPYC, Intel Xeon Platinum 8488C).", "rev-vdW-DF2 single point of a molecule in our DFT code, with a search for lower electronic states, 3 runs (1 to 2 atoms): 10 to 24 s each on 8 vCPUs (AMD EPYC, Intel Xeon).", "RPBE single point of a molecule in our DFT code, with a search for lower electronic states, 3 runs (1 to 2 atoms): 7 s each on 8 vCPUs (AMD EPYC, Intel Xeon).", "HSE06-D3(BJ) single point of a molecule in our DFT code, with a search for lower electronic states, 3 runs (1 to 2 atoms): 8 to 12 s each on 8 vCPUs (AMD EPYC, Intel Xeon).", "rev-vdW-DF2 single point in our DFT code, with a search for lower electronic states, 2 runs (303 to 304 atoms): 166 to 266 s each on 32 vCPUs (AMD EPYC, Intel Xeon).", "RPBE single point in our DFT code, with a search for lower electronic states, 4 runs (303 to 304 atoms): 149 to 456 s each on 16 vCPUs (AMD EPYC, Intel Xeon 6975P-C).", "HSE06-D3(BJ) single point in our DFT code, with a search for lower electronic states, 3 runs (303 to 304 atoms): 44 to 53 s each on one H200.", "r²SCAN+rVV10 force constants by finite differences in our DFT code, 2 runs (303 atoms): 1,226 to 2,183 s each on 32 vCPUs (AMD EPYC, Intel Xeon).", "r²SCAN+rVV10 force constants by finite differences in our DFT code, 3 runs (1 to 2 atoms): 24 to 50 s each on 8 vCPUs (AMD EPYC, Intel Xeon).", "r²SCAN+rVV10 force constants by finite differences in our DFT code, 2 runs (304 atoms): 1,474 to 3,232 s each on 16 vCPUs (AMD EPYC, Intel Xeon).", "rev-vdW-DF2 single point in our DFT code, with a search for lower electronic states, 2 runs (303 to 304 atoms): 211 to 845 s each on 16 vCPUs (AMD EPYC, Intel Xeon Platinum 8488C).", "HSE06-D3(BJ) single point in our DFT code, with a search for lower electronic states (303 atoms): 44 s on one H100."]}